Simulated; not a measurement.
{"formula": "CaGa2Al4", "space_group": "P4_2/mnm", "property": "plasma frequency and Fermi velocity", "method": {"name": "r²SCAN", "program": "The DFT code and BoltzTraP2 26.3.1", "known_error": "In our tests on 28 metals, its plasma frequencies missed the measured ones by 13% in the median and were mostly too high, most of all in the magnets Fe and FeSn, at 1.7 and 2.6 times the measured."}, "notes": ["BoltzTraP2 interpolated the bands from 539 irreducible k-points. The sums over the Fermi surface are at 300 K, without spin–orbit coupling. The plasma frequency is Drude's, unscreened. All electrons are taken to have one mean free path λ, which isn't calculated. Correlations that make electrons heavier are left out."], "values": {"plasma_frequency_eV": 5.33, "rms_fermi_velocity_1e5_m_per_s": 9.81, "resistivity_times_mean_free_path_1e-16_ohm_m2": 18.0, "lowest_plasma_frequency_eV": 4.74, "highest_plasma_frequency_eV": 6.34, "resistivity_times_mean_free_path_along_best_axis_1e-16_ohm_m2": 12.5, "resistivity_times_mean_free_path_along_worst_axis_1e-16_ohm_m2": 23.2}, "structure": {"cell": {"a": 8.035, "c": 4.068}, "sites": [["Ca", "2a", 0, 0, 0], ["Ga", "4f", 0.2881, 0.2881, 0], ["Al", "8i", 0.1599, 0.5821, 0]], "relaxed_in": "r²SCAN", "starting_structure": "a calculated one from the Alexandria database"}, "ground_state": {"method": "r²SCAN", "program": "dft", "energy_above_hull_meV_per_atom": 53, "magnetic_order": "none"}, "notes_on_the_results": {"notes": ["The plasma frequency is 4.74 eV in the ab plane and 6.34 along c, with a root mean square of 5.33. On their own k-mesh, these sums have 0.21 states per eV and atom at the Fermi level.", "The resistivity times λ is 23.2 × 10⁻¹⁶ Ω m² in the ab plane and 12.5 along c, with a harmonic mean of 18.0."]}, "run_times": {"this_property": ["r²SCAN single point with band energies, 7 runs (14 atoms, 160 k-points): from 8 s (bands at 42 k-points) to 17 s (bands at 539 k-points) on 16 vCPUs (AMD EPYC), summing to 82 s.", "BoltzTraP2, band interpolation and Boltzmann transport, 4 runs (14 atoms): from 6 s (8 bands, 42 irreducible k-points) to 9 s (8 bands, 539 irreducible k-points) on 4 vCPUs (Intel Xeon), summing to 31 s.", "Together these used 24 vCPU-minutes."]}}